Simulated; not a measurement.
{"formula": "B6As", "space_group": "R-3m", "property": "effective masses", "method": {"name": "r²SCAN without spin–orbit coupling or phonons, as the bare bands' conductivity masses, averaged over each edge's carriers at 300 K", "program": "The DFT code and BoltzTraP2 26.3.1", "known_error": "In our tests against HSE06 with spin–orbit coupling, r²SCAN's mean masses were 8% off for the electrons of 12 semiconductors and 13% off for the holes of nine, which were mostly too light."}, "notes": ["A carrier's mass is the harmonic mean over directions.", "The distance to the next band is the least at one k-point, among the states within 0.1 eV of the edge.", "Coordinates of k are in the reciprocal axes of the conventional cell.", "The remaining notes are on the crystal's structure and ground state.", "The gap in r²SCAN is typically 20 to 30% too narrow, by our tests."], "values": {"electron_mass_mₑ": 0.34, "electron_masses_by_direction_mₑ": {"in the ab plane": 0.48, "along c": 0.22}, "electron_density_of_states_mass_mₑ": 0.92, "effective_density_of_conduction_states_at_300_K_per_cm3": 2.2e+19, "conduction_bottom_at": "zone-boundary point k = (0.5, 0, 0.5)", "distance_to_the_next_conduction_band_eV": 0.98, "hole_mass_mₑ": 0.73, "hole_masses_by_direction_mₑ": {"in the ab plane": 0.98, "along c": 0.49}, "hole_density_of_states_mass_mₑ": 1.1, "effective_density_of_valence_states_at_300_K_per_cm3": 2.9e+19, "valence_top_at": "zone-boundary point k = (0, 0, 1.5)", "distance_to_the_next_valence_band_eV": 0.0}, "structure": {"cell": {"a": 6.132, "c": 11.897}, "sites": [["B", "18h", 0.1033, 0.8967, 0.3816], ["B", "18h", 0.1503, 0.8497, 0.5279], ["As", "6c", 0, 0, 0.1004]], "relaxed_in": "r²SCAN", "starting_structure": "a calculated one from the Materials Project"}, "ground_state": {"method": "r²SCAN", "program": "dft", "energy_above_hull_meV_per_atom": 0, "magnetic_order": "none"}, "run_times": {"this_property": ["r²SCAN single point with band energies (14 atoms, 80 k-points, bands at 58 k-points): 4 s on 4 vCPUs (AMD EPYC).", "r²SCAN single point with band energies, 5 runs (14 atoms, 80 k-points): from 3 s (bands at 254 k-points) to 4 s (bands at 320 k-points) on 16 vCPUs (AMD EPYC), summing to 18 s.", "BoltzTraP2, band interpolation and Boltzmann transport (14 atoms, 5 bands, 706 irreducible k-points): 38 s on 4 vCPUs (Intel Xeon).", "Together these used 7.6 vCPU-minutes."]}}